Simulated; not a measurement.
{"formula": "MgZn3Se4", "space_group": "P-43m", "property": "a dopant's or impurity's charge states, levels and formation energy", "of": {"defect": "Sr on Mg's site"}, "series": ["Guests on Mg's site in MgZn3Se4 (P-43m)", "Sr on Mg's site in different crystals"], "results": {"r²SCAN": {"method": {"name": "r²SCAN supercell at one k-point, searched from several starting structures in PBEsol, corrected for its size, and set against HSE06's band edges, with the energies of the states that are stable or nearly so from a larger supercell of 96 atoms", "program": "VASP 6.6.1 for the supercells and the alignment of the band edges, and our DFT code for the host's permittivities, gap in HSE06 and competing phases, with our own scripts for the search, the relaxations and the size correction", "known_error": "As it's run here, against 16 measured levels of s and p elements on a site (12 in Si or Ge), this method was 0.09 eV off on average, or 7% of the gap (34% at worst), where guessing mid-gap is 31% off. That passed our mark. It gave no value for 2 more. The tests of the method as it's run here weren't blind: the calculation, and our rules for which values count, were refined after results on those cases had been seen, though nothing was fitted to them. Localised holes have come out as much as 0.8 eV too deep, which for Zn in Ga₂O₃ was 108% of the measured depth. Formation energies were checked only for 8 interstitial 3d metals in Si, and were 0.43 eV (16%) from measured ones on average, and mostly too low.", "formation_energies": "They are VASP's, all lowered by 0.02 eV, which is our DFT code's difference from it on single points at a charge of 0, each with its own elements. That is because VASP's PAW files here are lighter."}, "values": {"host_band_gap_in_HSE06_eV": 2.64, "stable_charges": [1, 0], "transition_levels": [{"charges": "+1/0", "rests_on": "the carrier's orbital in the distorted cell without it, which avoids self-interaction", "above_valence_band_eV": 0.06, "below_conduction_band_eV": 2.58}], "formation_energy_with_fermi_level_at_valence_band_top_eV": {"+2": 1.71, "+1": 1.59, "0": 1.65}, "formation_energy_with_fermi_level_in_mid_gap_eV": 1.65, "growth_for_these_energies": {"favours_the_defect": "most", "chemical_potentials_from_elements_at_0_K_eV": {"Sr": -3.01, "Mg": -1.24}, "in_equilibrium_with": ["the phases into which the crystal would decompose, in its place", "solid MgSe from the Materials Project", "solid SrSe from the Materials Project"]}, "unpaired_electrons": {"+1": 1, "0": 0}, "further_charges_may_be_stable": true}, "bader_charges": {"method": "Bader's partition of r²SCAN's density in our DFT code, on VASP's structures and spins, in units of e. They are usually much smaller than formal charges.", "by_the_cell's_charge": {"0": {"guest": 1.49, "atom_that_it_replaces": 1.64, "nearest_neighbours": [{"element": "Se", "count": 4, "mean_charge": -0.99, "in_the_perfect_crystal": -1.04}]}}}, "second_code": {"method": "Our DFT code repeated the stable states in r²SCAN as single points on VASP's structures and spins, with its own PAW files and its own energies of the elements. It then searched each for a lower electronic state, with the spin free and the atoms held. The structures, the band edges, any change in a larger supercell and any hydrogen-like estimate are taken from the first calculation, so those aren't checked. For a localised carrier only the closed shell at its structure was repeated, since its energy is taken from that.", "levels_above_valence_band": {"(+1/0)": {"VASP_eV": 0.06, "dft_eV": 0.06, "difference_as_percent_of_the_gap": -0.2}}, "formation_energy_from_the_elements_in_mid_gap": {"VASP_eV": -0.1, "dft_eV": -0.12, "difference_as_percent": -17.8}, "search_by_charge": {"0": "It found no state more than 0.05 eV lower."}}}, "HSE06": {"method": {"name": "HSE06 supercell at one k-point, with the atoms relaxed from where r²SCAN left them after a search in PBEsol, and corrected for its size, with r²SCAN's changes of energy in a larger supercell of 96 atoms", "program": "Our DFT code, after the semilocal runs in VASP 6.6.1, with our own scripts for the search, the relaxations and the size correction", "known_error": "As it's run here, against 18 measured levels of s and p elements on a site (13 in Si or Ge), this method was 0.08 eV off on average, or 9% of the gap (36% at worst), and mostly too high, where guessing mid-gap is 32% off. That passed our mark. The tests of the method as it's run here weren't blind: the calculation, and our rules for which values count, were refined after results on those cases had been seen, though nothing was fitted to them. It usually binds a localised hole less deeply than the study in r²SCAN does."}, "values": {"host_band_gap_eV": 2.64, "stable_charges": [2, 0], "transition_levels": [{"charges": "+2/0", "above_valence_band_eV": 0.02, "below_conduction_band_eV": 2.62}], "further_charges_may_be_stable": true}}, "DD-RSH-CAM": {"method": {"name": "DD-RSH-CAM supercell at one k-point, with the atoms relaxed from where r²SCAN left them after a search in PBEsol, and corrected for its size, with r²SCAN's changes of energy in a larger supercell of 96 atoms", "program": "Our DFT code, after the semilocal runs in VASP 6.6.1, with our own scripts for the search, the relaxations and the size correction", "known_error": "As it's run here, against 16 measured levels of s and p elements on a site (13 in Si or Ge), this method was 0.10 eV off on average, or 10% of the gap (42% at worst), and mostly too high, where guessing mid-gap is 31% off. That passed our mark. It gave no value for 2 more. The tests of the method as it's run here weren't blind: the calculation, and our rules for which values count, were refined after results on those cases had been seen, though nothing was fitted to them. Localised holes have come out over 1 eV too deep, which for Li in MgO is over 150% of the measured depth."}, "values": {"host_band_gap_eV": 3.37, "stable_charges": [2, 0], "transition_levels": [{"charges": "+2/0", "above_valence_band_eV": 0.31, "below_conduction_band_eV": 3.06}], "further_charges_may_be_stable": true}}}, "agreement": "The functionals r²SCAN, HSE06 and DD-RSH-CAM agree that this defect can turn positive (a donor level), but not on its charges: in r²SCAN it is stable at a charge of +1 and 0; in HSE06 and DD-RSH-CAM at +2 and 0. A level counts here however deep it is, and needn't dope the crystal. Further charges may be stable in each. The one level that can be compared is (+2/0): HSE06 and DD-RSH-CAM put it 1% and 9% of the way up their gaps, and differ by 8% of the gap. These results aren't independent: the hybrids start from r²SCAN's structures and spins, or from each other's, and try no other charge, and r²SCAN takes HSE06's band edges.", "formation_energy_from_the_elements_in_mid_gap": {"about": "The guest comes from its element at 0 K, and any atom that it replaces returns to its own, so no compound limits their chemical potentials. The Fermi level is in the middle of HSE06's gap, and each method has its own lowest charge there. The elements have r²SCAN's structures and magnetic orders in each method, but for weak moments and moves worth under 0.05 eV, and any change that r²SCAN found in a larger supercell is added in each. Unless it's noted otherwise, the r²SCAN and rev-vdW-DF2 values are VASP's, shifted by our DFT code's difference from it on single points in r²SCAN. The HSE06 value comes from the same code and supercells as its levels, with no dispersion forces. The rev-vdW-DF2 value comes from single points in VASP on r²SCAN's structures and spins, at each charge within 0.5 eV of the lowest in r²SCAN. HSE06's and rev-vdW-DF2's formation energies haven't been checked against measurements.", "r²SCAN": {"program": "VASP, shifted towards our DFT code", "charge": 0, "energy_eV": -0.12}, "HSE06": {"program": "our DFT code", "charge": 0, "energy_eV": -0.06, "by_charge_with_fermi_level_at_valence_band_top_eV": {"+2": -0.1, "0": -0.06}}, "rev-vdW-DF2": {"program": "VASP, shifted towards our DFT code", "charge": 0, "energy_eV": 0.01}, "agreement": {"on_the_sign": "too near zero to tell", "spread_eV": 0.13}}, "explaining_quantities": {"about": "These are for the first supercell, and the charges that came out stable, except those whose energy is only an estimate. Each functional relaxes from the last one's structure, and stops once it's predicted to gain under 8 meV more (16 in r²SCAN, after its first step), so distances may be a few hundredths of an Å off its own minimum, or still the last one's. One k-point can split bonds that should be equal, by as much as 6% for a soft centre in a narrow gap, and so a splitting of that size doesn't show a real distortion. A guest's move off its site may be false too. Orbitals are Kohn–Sham ones at the supercell's one k-point, which misses the band edges, and count from that functional's own valence-band top with no correction for the cell's charge, so they aren't transition levels. The nearest atoms needn't all be bonded.", "host_band_edges_on_r²SCAN's_structure_with_the_mean_potentials_aligned": {"r²SCAN": {"valence_band_top_eV": 0.0, "conduction_band_bottom_eV": 2.12}, "HSE06": {"valence_band_top_eV": -0.35, "conduction_band_bottom_eV": 2.29}}, "host_static_permittivity_in_r²SCAN_principal_values": [8.8, 8.8, 8.8], "r²SCAN": {"moments_and_shares": "within VASP's atomic spheres", "nearest_atoms_of_the_replaced_atom_Å": {"Se": [2.54, 2.54, 2.54, 2.54]}, "by_charge": {"+1": {"nearest_atoms_Å": {"Se": [2.88, 2.88, 2.88, 2.89]}, "guest_off_its_site_Å": 0.32, "largest_move_of_a_host_atom_Å": 0.66, "percent_of_the_trapped_carrier_on_the_guest": 7}, "0": {"nearest_atoms_Å": {"Se": [2.88, 2.88, 2.88, 2.89]}, "guest_off_its_site_Å": 0.04, "largest_move_of_a_host_atom_Å": 0.36, "the_cell's_moment_μB": 0, "highest_filled_orbital": {"eV": -0.23, "percent_on_the_guest": 4}, "lowest_empty_orbital": {"eV": 3.55, "percent_on_the_guest": 1}}}}, "HSE06": {"moments_and_shares": "Hirshfeld's and Voronoi's, in our DFT code", "nearest_atoms_of_the_replaced_atom_Å": {"Se": [2.54, 2.54, 2.54, 2.54]}, "by_charge": {"+2": {"nearest_atoms_Å": {"Se": [2.89, 2.9, 2.9, 3.2, 3.22, 3.53], "Zn": [3.2, 3.22, 3.24]}, "guest_off_its_site_Å": 1.8, "largest_move_of_a_host_atom_Å": 1.11, "the_cell's_moment_μB": 0, "highest_filled_orbital": {"eV": -0.28, "percent_on_the_guest": 2}, "lowest_empty_orbital": {"eV": 2.72, "percent_on_the_guest": 2}}, "0": {"nearest_atoms_Å": {"Se": [2.86, 2.86, 2.86, 2.87]}, "guest_off_its_site_Å": 0.04, "largest_move_of_a_host_atom_Å": 0.34, "the_cell's_moment_μB": 0, "highest_filled_orbital": {"eV": -0.28, "percent_on_the_guest": 4}, "lowest_empty_orbital": {"eV": 4.14, "percent_on_the_guest": 2}}}}, "DD-RSH-CAM": {"moments_and_shares": "Hirshfeld's and Voronoi's, in our DFT code", "nearest_atoms_of_the_replaced_atom_Å": {"Se": [2.53, 2.53, 2.53, 2.53]}, "by_charge": {"+2": {"nearest_atoms_Å": {"Se": [2.85, 2.85, 2.9, 3.19, 3.2, 3.49], "Zn": [3.2, 3.24, 3.26]}, "guest_off_its_site_Å": 1.81, "largest_move_of_a_host_atom_Å": 1.08, "the_cell's_moment_μB": 0, "highest_filled_orbital": {"eV": -0.24, "percent_on_the_guest": 2}, "lowest_empty_orbital": {"eV": 3.32, "percent_on_the_guest": 2}}, "0": {"nearest_atoms_Å": {"Se": [2.85, 2.85, 2.85, 2.86]}, "guest_off_its_site_Å": 0.04, "largest_move_of_a_host_atom_Å": 0.34, "the_cell's_moment_μB": 0, "highest_filled_orbital": {"eV": -0.26, "percent_on_the_guest": 4}, "lowest_empty_orbital": {"eV": 4.88, "percent_on_the_guest": 2}}}}}, "structure": {"host": {"relaxed_in": "r²SCAN", "relaxed_by": "our DFT code", "cell": {"a": 5.738}, "sites": [["Mg", "1a", 0, 0, 0], ["Zn", "3c", 0, 0.5, 0.5], ["Se", "4e", 0.2562, 0.2562, 0.2562]], "starting_structure": "an ordered model of a disordered alloy, made by putting other elements into a structure from the Materials Project or the Crystallography Open Database and relaxing it with the learned potential PET-OMat"}, "defect_in_r²SCAN": {"supercell_vectors_Å": [[-5.738, -5.738, 5.738], [-5.738, 5.738, 5.738], [-5.738, 0.0, -11.475]], "the_16_nearest_atoms_from_the_guest_by_charge_Å": {"+1": [["Se", -1.75, -1.82, 1.38], ["Se", -1.77, 1.38, -1.81], ["Se", 1.7, 1.64, 1.66], ["Se", 1.39, -1.8, -1.79], ["Zn", -0.22, 2.82, 2.8], ["Zn", 2.83, -0.3, 2.8], ["Zn", 2.85, 2.8, -0.26], ["Zn", -3.08, -0.23, 2.67], ["Zn", -3.09, 2.7, -0.24], ["Zn", -0.18, 2.69, -3.12], ["Zn", 2.71, -0.23, -3.11], ["Zn", -0.17, -3.13, 2.69], ["Zn", 2.72, -3.12, -0.23], ["Zn", -3.06, -0.21, -3.11], ["Zn", -3.07, -3.12, -0.22], ["Zn", -0.17, -3.13, -3.12]], "0": [["Se", -1.66, 1.62, -1.7], ["Se", 1.69, 1.63, 1.67], ["Se", -1.62, -1.73, 1.64], ["Se", 1.64, -1.71, -1.65], ["Zn", -2.92, 2.88, -0.04], ["Zn", -2.91, -0.08, 2.89], ["Zn", 0.02, 2.9, 2.92], ["Zn", 2.95, 2.88, 0.01], ["Zn", 0.0, 2.9, -2.95], ["Zn", 2.93, -0.08, -2.92], ["Zn", 2.94, -0.04, 2.93], ["Zn", -2.92, -0.05, -2.95], ["Zn", -2.92, -2.98, -0.01], ["Zn", 2.93, -2.97, -0.02], ["Zn", 0.01, -3.0, 2.92], ["Zn", 0.01, -2.99, -2.95]]}}}, "notes": {"on all the methods": ["Charges from +4 to −3 were calculated, in a supercell of 48 atoms whose images lie 9.9 Å apart. There, at one mean-value k-point, away from Γ, VASP relaxed 62 defect structures with PBEsol, and then, with r²SCAN, the best at each charge that the defect held. A relaxation stops, often at its first step in the second functional, once it is predicted to gain under 4 meV more in the first or 8 meV in the second (16 after its first step), and that gain is counted. One that runs out of steps may have up to 50 meV left. The size correction (after Kumagai and Oba) uses a static permittivity of 8.8. Of the structures in PBEsol, 28 began from random distortions, at charges of +2, +1 and 0, and ten of these came to no usable end. Where PBEsol left other forms near the best there, the lowest few were relaxed in r²SCAN too. Last, three in PBEsol began from the best structure of a nearby charge. That stage found no clearly lower state that is counted.", "The search was cut short on the side of more negative charges, so one that isn't counted may be stable near the conduction band.", "An electron that might trap itself beside it wasn't sought.", "Only the nearest neighbours are listed, so longer bonds may be left out.", "Every value leaves out spin–orbit coupling, which in r²SCAN narrows the host's gap by 0.12 eV (6%).", "The host was relaxed with its symmetry kept. On a coarser k-mesh that both codes took, VASP's gap with the supercell's PAW files differs from our DFT code's in HSE06 by −0.017 eV (−0.7%), and in DD-RSH-CAM by −0.040 eV (−1.2%).", "DD-RSH-CAM's share of exact exchange comes from the electronic permittivity in r²SCAN, and wasn't made self-consistent. Fitted to the screening in the random-phase approximation on r²SCAN's bands, its inverse range is 1.21 Å⁻¹.", "The search can still miss a lower structure. In 91 settled defects of a random sample, twelve further random starting structures at each charge that they held lowered the least energy at some Fermi level by over 0.1 eV in 11, in r²SCAN's first supercell. The median of those falls was 0.4 eV (17% of the gap), and the largest 1.9 eV. Counting unstable charges too, 27 of 424 states fell by over 0.1 eV. This record's values include no such further random structures.", "To scale any error here, 0.1 eV is 3.8% of this crystal's gap in HSE06. The tests and other runs of ours that the methods' notes cite mostly used earlier builds of the programs."], "on r²SCAN": ["Aligned by the mean electrostatic potential, HSE06's valence-band top lies 0.35 eV below r²SCAN's, and its conduction-band bottom 0.17 eV above r²SCAN's, whose gap is 2.12 eV with the supercell's settings. Unless it is said below, a deep level stays put while those edges move, so its depth changes by that edge's shift.", "With r²SCAN, VASP also relaxed the states that are stable or nearly so in a larger supercell, of 96 atoms whose images lie 14.1 Å apart, and corrected them likewise. That changed their energies by −0.11 eV at +2, −0.02 eV at +1 with the hole trapped and 0.00 eV at 0. The results include those changes, while the structures are the first cell's. Any other charge takes the change of the nearest one that was repeated without a trapped carrier. Counting from the valence-band top, the first cell alone gave (+1/0) at 0.05 eV.", "At the level (+1/0) the hole is localised on a single Se (one with 1 Sr and 3 Zn neighbours). Its energy is taken from the orbital that it empties, in the distorted cell with that orbital filled, since r²SCAN would spread it out, and moves with the valence-band top from r²SCAN to HSE06.", "At a charge of 0, it has 4 Se at 2.88 Å, where Mg had 4 Se at 2.55 Å. At a charge of +1 the defect has the localised hole. 46% of its orbital is on one Se, with 9% on another Se and 7% on one Sr nearby. The first Se's 3 bonds to Zn, of 2.44 Å, lengthen by 0.09 Å, and its bond to Sr, of 2.88 Å, hardly changes. The Se moves 0.20 Å relative to those neighbours.", "At a charge of +2 it or the atoms near it can rearrange, but the best such structure that was found misses being stable by 0.12 eV where it comes nearest: it has 6 Se at 2.91 to 3.55 Å and 3 Zn at 3.19 to 3.24 Å, where Mg had 4 Se at 2.55 Å (of which 1 Se is now 3.68 Å away), and lies 1.8 Å off the site, and 2 Se atoms have moved 1.0 to 1.1 Å off their sites, and two Se have formed a bond of 2.42 Å.", "These energies put the crystal 14 meV per atom above its competing phases of other formulas, which is within the functional's error, so it is taken as level with them, which narrows the chemical potentials' range or fixes them.", "These further numbers aren't settled. The distortion that traps the hole costs 0.29 eV, so that its light would peak at 2.29 eV.", "With the Fermi level at the valence-band top, the formation energy is 5.83 eV at a charge of −1, 9.08 eV at −2 and 12.42 eV at −3. By these runs those charges are never stable, and in a larger cell the defect may not keep them.", "The supercell's shape and volume were held, and the strain around this Sr reaches its images, so the formation energies may be too high or too low.", "At a charge of +1 the hole is no deeper than so loose a carrier can come out too deep, so it may not be localised at all. In GaN, two holes that spread as far over their neighbours as this one still came out about 0.2 eV too deep, or 6% of its gap, in the larger supercell. The level (+1/0) lies so near the valence-band top that the charge +1 may not be stable. HSE06 often makes so wide a gap too narrow, by a few tenths of an eV or, in the widest, by over 2 eV, so levels may lie further from one edge or both than is given, and one just inside the true gap may be missed. The edges' error also passes into the formation energies of charged states, and of those with a shallow or localised carrier.", "The chemical potentials rest on energies at 0 K in r²SCAN, by our DFT code, of the elements, the host and any competing phases, each relaxed within its symmetry and searched for lower magnetic states in small cells. Those phases were picked from lists of known and predicted crystals by earlier calculations and learned potentials' estimates, so one may have been missed. Unmeasured cells that seem to be only the host with a little of the guest weren't counted.", "The formation energy depends only on the difference between the two chemical potentials, and other pairs may give the same."], "on HSE06": ["Our DFT code then relaxed the perfect cell and eight of the defect's structures in HSE06, on the same lattice. The perfect cell's atoms hardly moved. The valence-band top and the gap of 2.64 eV are HSE06's by our DFT code for the crystal's own cell, whose atoms were relaxed likewise, but on a k-mesh and with its symmetry kept. That hardly changed the gap.", "At each structure's end our DFT code searched for a lower electronic state, with the net spin free. The atoms were held in that search, so it can miss a state that is lower only once they have moved. For the states that count it found none more than 0.03 eV lower.", "With r²SCAN, VASP also relaxed the states that are stable or nearly so in a larger supercell, of 96 atoms whose images lie 14.1 Å apart, and corrected them likewise. That changed their energies by −0.11 eV at +2, −0.02 eV at +1 and 0.00 eV at 0. HSE06 wasn't run in that cell, and its energies at those charges are given the same changes. Any other charge takes the change of the nearest one that was repeated without a trapped carrier. Where its own hole is spread and not trapped, that state takes the change of the one without it.", "As the Fermi level rises through the gap, the defect's charge goes from +2 to 0. (+2/0) lies 0.02 eV above the valence-band top and 2.62 eV below the conduction-band bottom. It takes more than one electron at once (negative U), and there the charge +1 lies 0.22 eV higher. No negative state was found to be stable in the gap.", "Counting from the valence-band top, the study from r²SCAN's energies, in the same gap, has (+1/0) at 0.06 eV. That study's energy at a charge of +1 isn't plain r²SCAN's, whose self-interaction tends to spread a carrier. The trapped hole's energy is taken from its orbital, as calculated in the same structure without that carrier.", "At a charge of 0, it has 4 Se at 2.86 Å, where Mg had 4 Se at 2.55 Å. At a charge of +2, it has 5 Se at 2.89 to 3.22 Å and 3 Zn at 3.20 to 3.24 Å, where Mg had 4 Se at 2.55 Å (of which 1 Se is now 3.67 Å away), and lies 1.8 Å off the site, and 2 Se atoms have moved 1.0 to 1.1 Å off their sites, and two Se have formed a bond of 2.39 Å.", "The defect's own relaxation in HSE06 gained 0.04 eV at +2, 0.01 eV at +1, 0.02 eV at 0, 0.03 eV at −1, 0.03 eV at −2 and 0.01 eV at −3.", "The following capture's numbers are only for information, and aren't settled, since one of its two states isn't counted as stable. At a charge of +2 the defect can capture an electron from the conduction-band bottom, which frees 2.39 eV. The atoms then rearrange, by 25.1 amu^½ Å in mass-weighted distance, and give 2.14 eV to phonons, so the emission peaks at 0.25 eV. Of that relaxation, 0.06 eV is the correction for the cell's size, mostly for the ions' polarisation beyond it. The motion and its forces are only those within the cell. An atom moves by 1.5 Å or more, even to the nearest copy of the final structure. By the forces that set off that motion, the phonons' mean energy is 17 meV, and so the Huang–Rhys factor is 128. That makes the band 0.44 eV wide at half its height in the cold, and 0.80 eV at 300 K. The two states' parabolas cross 0.01 eV up, which is the classical barrier to capture without light. Any error in HSE06's gap passes into these energies. This capture is at the level (+2/+1), 0.24 eV above the valence-band top and 2.39 eV below the conduction-band bottom. That isn't among the levels above, since the state at a charge of +1 misses being stable by 0.22 eV where it comes nearest. In that state, with one unpaired electron and 42% of the atoms' spin on one Se, it has 4 Se at 2.85 to 2.91 Å, where Mg had 4 Se at 2.55 Å, and lies 0.3 Å off the site.", "That near the valence-band top, and at so high a charge, (+2/0) may not lie in the gap at all, given the error of the correction for the cell's size.", "These further numbers aren't settled. A state at a charge of +3 isn't counted, since a carrier is held only weakly or loosely, and a distortion that wasn't calculated might trap it. If it is counted, then by HSE06's own states, at +3, +2, +1, 0, −1, −2 and −3, the uncounted state at a charge of +3 misses being stable by 0.79 eV.", "HSE06 often makes so wide a gap too narrow, by a few tenths of an eV or, in the widest, by over 2 eV, so levels may lie further from one edge or both than is given, and one just inside the true gap may be missed.", "This Sr has no valence electron left to give once the defect's charge is 0, so at +2 the further holes are on the host's atoms."], "on DD-RSH-CAM": ["Our DFT code then relaxed the perfect cell and eight of the defect's structures in DD-RSH-CAM, on the same lattice. The perfect cell's atoms moved by up to 0.02 Å, which gained 0.03 eV, and the defect's structures were given the same moves beforehand. The valence-band top and the gap of 3.37 eV are DD-RSH-CAM's by our DFT code for the crystal's own cell, whose atoms were relaxed likewise, but on a k-mesh and with its symmetry kept. That widened the gap by 0.01 eV. DD-RSH-CAM's share of exact exchange falls from 100% at short range to 17% at long range, which is the inverse of the crystal's electronic permittivity, and is half way between at 0.4 Å.", "At each structure's end our DFT code searched for a lower electronic state, with the net spin free. The atoms were held in that search, so it can miss a state that is lower only once they have moved. For the states that count it found none more than 0.03 eV lower.", "With r²SCAN, VASP also relaxed the states that are stable or nearly so in a larger supercell, of 96 atoms whose images lie 14.1 Å apart, and corrected them likewise. That changed their energies by −0.11 eV at +2, −0.02 eV at +1 and 0.00 eV at 0. DD-RSH-CAM wasn't run in that cell, and its energies at those charges are given the same changes. Any other charge takes the change of the nearest one that was repeated without a trapped carrier. Where its own hole is spread and not trapped, that state takes the change of the one without it.", "As the Fermi level rises through the gap, the defect's charge goes from +2 to 0. (+2/0) lies 0.31 eV above the valence-band top and 3.06 eV below the conduction-band bottom. It takes more than one electron at once (negative U), and there the charge +1 lies 0.24 eV higher. No negative state was found to be stable in the gap.", "Counting from the valence-band top, the study from r²SCAN's energies, in HSE06's gap of 2.6 eV, has (+1/0) at 0.06 eV. That puts (+1/0) 2.58 eV below HSE06's conduction-band bottom. That study's energy at a charge of +1 isn't plain r²SCAN's, whose self-interaction tends to spread a carrier. The trapped hole's energy is taken from its orbital, as calculated in the same structure without that carrier.", "At a charge of 0, it has 4 Se at 2.85 Å, where Mg had 4 Se at 2.53 Å. At a charge of +2, it has 5 Se at 2.85 to 3.20 Å and 3 Zn at 3.20 to 3.26 Å, where Mg had 4 Se at 2.53 Å (of which 1 Se is now 3.65 Å away), and lies 1.8 Å off the site, and 2 Se atoms have moved 1.0 to 1.1 Å off their sites, and two Se have formed a bond of 2.38 Å.", "The defect's own relaxation in DD-RSH-CAM gained 0.11 eV at +3, 0.05 eV at +2, 0.01 eV at +1, 0.01 eV at 0, 0.23 eV at −1, 0.04 eV at −2 and 0.03 eV at −3.", "The following capture's numbers are only for information, and aren't settled, since one of its two states isn't counted as stable. At a charge of +2 the defect can capture an electron from the conduction-band bottom, which frees 2.82 eV. Its luminescence isn't settled, since a carrier has a wide orbital, which in so small a cell gains too much by exchange with itself, so these numbers are only for information. The atoms then rearrange, by 25.2 amu^½ Å in mass-weighted distance, and give 2.21 eV to phonons, so the emission peaks at 0.60 eV. Of that relaxation, 0.06 eV is the correction for the cell's size, mostly for the ions' polarisation beyond it. The motion and its forces are only those within the cell. An atom moves by 1.5 Å or more, even to the nearest copy of the final structure. By the forces that set off that motion, the phonons' mean energy is 17 meV, and so the Huang–Rhys factor is 130. That makes the band 0.46 eV wide at half its height in the cold, and 0.81 eV at 300 K. The two states' parabolas cross 0.04 eV up, which is the classical barrier to capture without light. Any error in DD-RSH-CAM's gap passes into these energies. This capture is at the level (+2/+1), 0.55 eV above the valence-band top and 2.82 eV below the conduction-band bottom. That isn't among the levels above, since the state at a charge of +1 misses being stable by 0.24 eV where it comes nearest. In that state, with one unpaired electron and 49% of the atoms' spin on one Se, it has 4 Se at 2.85 to 2.94 Å, where Mg had 4 Se at 2.53 Å, and lies 0.3 Å off the site, and one Se atom has moved 0.7 Å away from the defect's site.", "This Sr has no valence electron left to give once the defect's charge is 0, so at +2 the further holes are on the host's atoms."]}, "run_times": ["HSE06 single point, with a search for lower states, in our DFT code, 2 runs (48 atoms): 113 to 597 s each on 8 vCPUs (AMD EPYC, Intel Xeon).", "HSE06 relaxation, with a search for lower states, in our DFT code, 10 runs (48 atoms): 54 to 973 s each on 8 vCPUs (AMD EPYC, Intel Xeon).", "HSE06 band edges of the host in our DFT code (8 atoms): 8 s on 16 vCPUs (AMD EPYC).", "HSE06 relaxation of the host's own cell in our DFT code (8 atoms): 14 s on 8 vCPUs (AMD EPYC).", "HSE06 band edges of the host in our DFT code (8 atoms): 13 s on 8 vCPUs (AMD EPYC).", "DD-RSH-CAM single point, with a search for lower states, in our DFT code, 2 runs (48 atoms): 151 to 412 s each on 8 vCPUs (AMD EPYC, Intel Xeon).", "DD-RSH-CAM relaxation, with a search for lower states, in our DFT code, 11 runs (48 atoms): 108 to 759 s each on 8 vCPUs (AMD EPYC, Intel Xeon).", "DD-RSH-CAM band edges of the host in our DFT code (8 atoms): 13 s on 16 vCPUs (AMD EPYC).", "DD-RSH-CAM relaxation of the host's own cell in our DFT code (8 atoms): 32 s on 8 vCPUs (Intel Xeon).", "DD-RSH-CAM band edges of the host in our DFT code (8 atoms): 18 s on 8 vCPUs (Intel Xeon).", "HSE06 single point of a reference in our DFT code, 2 runs (1 to 2 atoms): 14 to 17 s each on 8 vCPUs (AMD EPYC, Intel Xeon).", "r²SCAN single point, with a search for lower states, in our DFT code, 3 runs (48 atoms): 33 to 51 s each on 8 vCPUs (AMD EPYC, Intel Xeon).", "r²SCAN single point of a reference in our DFT code, 2 runs (1 to 2 atoms): 3 s each on 8 vCPUs (AMD EPYC)."]}